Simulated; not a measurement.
{"material": "amorphous Si₅₉Sc₂₄Al₁₇ oxide", "family": "silicate, aluminate and oxynitride glasses", "design": {"Al": 17, "Mg": 0, "Sr": 0, "La": 0, "Y": 0, "Sc": 24, "Ta": 0, "Ti": 0, "nitrogen": 0}, "nominal_atomic_percent": {"Si": 21.11, "Sc": 8.59, "Al": 6.08, "O": 64.22}, "method": "A learned potential (a NEP fitted to r²SCAN) cooled 16 melts of about 399 atoms from 3838 K at 7 K/ps in LAMMPS. Anions were kept from pairing in the melts, and any percentage of N in the name is of the anions. The densities and neighbours are the potential's, at 300 K, over the 16 that stayed amorphous. The mean coordination counts the anions around a cation, which lie within 2.4 Å of Al, 2.75 Å of Sc and 2.1 Å of Si. The neighbours are counted in the same way. The rest are means over small cells, which the potential quenched faster. r²SCAN in the DFT code relaxed the atoms without spin, in a cell whose volume the potential had set, and HSE06 was run on the result. A gap lies between a cell's highest filled and lowest empty levels at Γ, so tail and defect states count. The formation energy is from the elements' crystals and O₂ and N₂ molecules, with no correction. The quench is many orders of magnitude faster than any real melt's, and the glass has no hydrogen or pores, so a deposited film may be denser or lighter. This composition may crystallise or unmix when it is really melted.", "check_against_measurements": {"summary": "This method's density was compared with 56 measurements on bulk silicate, aluminate and oxynitride glasses, of which 23 were new after the potential's last refit. It was 4% low on average and 11% low at worst, in the only glass with Ta, and a change between two glasses was off by 3.7% (root mean square). Only one glass had Ti, and every one with nitrogen also had Mg, Sr, Sc, Y or La. The number density is the same quantity over the known mean mass, so it has the same errors. No deposited film was compared, and nor was any gap, formation energy or coordination number.", "properties": {"density": {"bar": "met", "least_change_taken_as_resolved": "8%"}, "number density": {"bar": "met", "least_change_taken_as_resolved": "8%"}}}, "density_g_per_cm3": {"mean": 2.593, "standard_error": 0.01}, "atoms_per_nm3": {"mean": 71.95, "standard_error": 0.279}, "mean_coordination": {"mean": 4.391, "standard_error": 0.01}, "formation_energy_ev_per_atom": {"mean": -3.107, "standard_error": 0.006}, "r2scan_gap_ev": {"mean": 4.397, "standard_error": 0.078}, "hse06_gap_ev": {"mean": 5.746, "standard_error": 0.068}, "each_glass_density_g_per_cm3": [2.571, 2.634, 2.56, 2.571, 2.532, 2.626, 2.564, 2.548, 2.62, 2.598, 2.655, 2.626, 2.571, 2.57, 2.574, 2.67], "neighbours": {"Al": {"O": {"number": 4.168, "distance_angstrom": 1.789}}, "Sc": {"O": {"number": 5.505, "distance_angstrom": 2.157}}, "Si": {"O": {"number": 4.003, "distance_angstrom": 1.629}}}, "small_cells": {"asked": 6, "relaxed": 6, "with_hse06": 6, "whose_relaxation_ended_early": 0, "with_crystalline_order": 0}, "run_times": ["a learned potential's quench at 7 K/ps in LAMMPS, 4 melts to a run, 4 runs (397 to 402 atoms): 3,266 to 3,349 s each on 4 vCPUs (Intel Xeon).", "a learned potential's quench of 6 small cells in LAMMPS (81 atoms): 194 s on 4 vCPUs (Intel Xeon).", "r²SCAN relaxation, 6 runs (81 atoms): 32 to 73 s each on 16 vCPUs (AMD EPYC, Intel Xeon).", "r²SCAN single point, 6 runs (81 atoms): 5 to 10 s each on 16 vCPUs (AMD EPYC).", "HSE06 single point, 6 runs (81 atoms): 13 to 34 s each on 16 vCPUs (AMD EPYC, Intel Xeon)."]}